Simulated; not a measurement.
{"formula": "MnB4", "space_group": "P2_1/c", "property": "relaxed structure and ground state", "method": {"name": "RPBE", "program": "dft", "in_general": "The crystal is relaxed with density functional theory in a plane-wave PAW code, using RPBE, a GGA functional, with spin. DFT starts from a learned potential's guess (PET-MAD or PET-OMat) where that lies near the starting structure, and from the starting structure too where the guess goes far. A few collinear magnetic orders are tried wherever a moment survives, and the relaxation keeps the starting symmetry unless such an order lowers it. All this is at 0 K, for perfectly ordered crystals, without zero-point energy, spin–orbit coupling, a Hubbard U or long-range dispersion forces."}, "structure": {"cell": {"a": 5.468, "b": 5.378, "c": 5.501, "beta": 114.78}, "sites": [["Mn", "4e", 0.2293, 0.0004, 0.2229], ["B", "4e", 0.1358, 0.686, 0.3615], ["B", "4e", 0.1704, 0.1311, 0.825], ["B", "4e", 0.3375, 0.631, 0.1576], ["B", "4e", 0.3702, 0.1804, 0.6256]], "relaxed_in": "RPBE", "starting_structure": "a calculated one from the Materials Project", "before_relaxation": {"space_group": "P2_1/c", "cell": {"a": 5.422, "b": 5.327, "c": 5.455, "beta": 114.82}, "sites": [["Mn", "4e", 0.2287, 0.0006, 0.2223], ["B", "4e", 0.1352, 0.6871, 0.362], ["B", "4e", 0.1707, 0.1299, 0.8244], ["B", "4e", 0.3367, 0.6293, 0.1582], ["B", "4e", 0.3706, 0.1814, 0.6255]]}}, "values": {"volume_Å3_per_atom": 7.34, "density_g_per_cm3": 4.44, "formation_energy_eV_per_atom": -0.275, "band_gap_eV": 0.0, "magnetic_order": "none"}, "notes_on_the_results": {"notes": ["Relaxed MnB₄: space group P2_1/c, 20 atoms in the primitive cell, 7.34 Å³ per atom, 4.44 g/cm³", "Neighbours: Mn has 12 B at 2.01 to 2.32 Å and 1 Mn at 2.67 Å. B1 has 4 B at 1.74 to 1.90 Å and 3 Mn (1 at 2.01, 1 at 2.09 and 1 at 2.10 Å). B2 has 5 B (4 at 1.74 to 1.86 and 1 at 2.09 Å) and 3 Mn (1 at 2.12, 1 at 2.19 and 1 at 2.21 Å). B3 has 5 B at 1.70 to 2.09 Å and 3 Mn (1 at 2.15, 1 at 2.29 and 1 at 2.32 Å). B4 has 4 B (1 at 1.70, 1 at 1.85 and 2 at 1.86 Å) and 3 Mn (1 at 2.04, 1 at 2.21 and 1 at 2.24 Å).", "DFT ends in this structure both from the starting structure and from a learned potential's guess.", "Formation energy: −0.275 eV per atom, from α-Mn (space group I-43m, taken as ferrimagnetic, unlike the real metal) and α-rhombohedral B (space group R-3m).", "Magnetism: no moments. No lower state came from starting with parallel or opposed spins.", "Band gap (RPBE): none, as the valence and conduction bands overlap, by at least 0.06 eV. The density of states at the Fermi level, averaged over about 0.1 eV, is 0.03 per eV per atom."]}, "run_times": {"this_calculation": ["RPBE single point, 5 runs (20 atoms): from 9 s (252 k-points, light settings) to 15 s (72 k-points, spin-polarised) on 4 vCPUs (AMD EPYC), summing to 57 s.", "RPBE single point, 17 runs: from 4 s (20 atoms, 252 k-points, spin-polarised, light settings) to 41 s (40 atoms, 132 k-points, spin-polarised, light settings) on 16 vCPUs, summing to 3.7 min.", "RPBE relaxation, 2 runs (20 atoms): 8 s (256 k-points, 10 steps) and 15 s (5×5×5 k-mesh, 6 steps) on 16 vCPUs.", "RPBE single point with band energies, 3 runs (20 atoms, 300 k-points): from 8 s (bands at 20 k-points) to 52 s (bands at 1,479 k-points) on 16 vCPUs, summing to 80 s.", "Together these used 90 vCPU-minutes."]}}